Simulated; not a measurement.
{"formula": "Rb4NiSbCl12", "space_group": "Cmmm", "property": "relaxed structure and formation energy", "method": {"name": "r²SCAN+U+rVV10 (U = 2.4 eV on Ni)", "program": "dft", "known_error": "On oxides and halides with a U in our tests, it missed measured formation enthalpies by 0.03 eV per atom and volumes by 2% on average. Its competing phases and elements may have used any of our builds. Put on one zero, their energies agreed within 0.13 meV per atom in nine of ten, but about one magnetic run in fifty ended in another state."}, "notes": ["The values with spin–orbit coupling rest on a further run, with no atom moved and the spins started along c. All the others leave it out.", "The hull is built from a list of measured and predicted phases of these elements, in the same method. Most of those were relaxed by a learned potential and then loosely by DFT, which in a few left the potential's cell as it was.", "The energies of the metals with a U, and of O₂, F₂ and Cl₂, each have a shift that is fitted to measured formation enthalpies.", "A label such as Cl1 counts that element's sites, in the structure's order.", "The formation energy is relative to bcc Rb, Ni's fitted energy, rhombohedral Sb and Cl₂'s fitted energy.", "In our tests on five chlorides and bromides, the gap in r²SCAN with a U was up to 1.5 eV too narrow.", "r²SCAN+U+rVV10 can choose the wrong magnetic order, or give one to a crystal that really has none.", "With a U, an order of the d orbitals can distort a crystal far more than it really does."], "caution": "Some of these results are doubtful; see the notes after them.", "structure": {"cell": {"a": 9.721, "b": 9.973, "c": 9.934}, "sites": [["Rb", "8m", 0.25, 0.25, 0.2217], ["Ni", "2a", 0, 0, 0], ["Sb", "2c", 0.5, 0, 0.5], ["Cl", "4g", 0.2311, 0, 0], ["Cl", "4h", 0.2544, 0, 0.5], ["Cl", "4i", 0, 0.246, 0], ["Cl", "4j", 0, 0.2598, 0.5], ["Cl", "4k", 0, 0, 0.234], ["Cl", "4l", 0, 0.5, 0.2595]], "relaxed_in": "r²SCAN+U+rVV10 (U = 2.4 eV on Ni)", "before_relaxation": {"source": "a guess, made by putting other elements into another crystal's structure, and relaxing or resizing it with learned potentials", "space_group": "P4/mmm", "cell": {"a": 7.135, "c": 10.281}, "sites": [["Rb", "4i", 0, 0.5, 0.2094], ["Ni", "1a", 0, 0, 0], ["Sb", "1d", 0.5, 0.5, 0.5], ["Cl", "2g", 0, 0, 0.2166], ["Cl", "2h", 0.5, 0.5, 0.2661], ["Cl", "4j", 0.2337, 0.2337, 0], ["Cl", "4k", 0.2621, 0.2621, 0.5]]}}, "values": {"formation_energy_eV_per_atom": -1.498, "energy_above_hull_meV_per_atom": 13, "band_gap_eV": 0.28, "density_g_per_cm3": 3.27, "volume_Å3_per_atom": 26.75, "magnetic_order": "ferromagnetic", "kind_of_order_is_decided_in_this_method": false, "net_moment_μB_per_formula_unit": 1.0, "formation_energy_with_spin_orbit_eV_per_atom": -1.496, "band_gap_with_spin_orbit_eV": 0.28, "dimensions_of_bonding": 3, "is_polar": false, "nearest_neighbours_Å": {"Ni–Cl": 2.25, "Sb–Cl": 2.39, "Rb–Cl": 3.28}, "neighbours": {"Rb": "12 Cl at 3.28 to 3.72 Å [RbCl₁₂ cuboctahedron]", "Ni": "6 Cl (2 at 2.25, 2 at 2.32 and 2 at 2.45 Å) [NiCl₆ octahedron]", "Sb": "6 Cl (4 at 2.39 and 2 at 2.40 Å) [SbCl₆ octahedron]", "Cl1, Cl3 and Cl5": "1 Ni at 2.25 to 2.45 Å and 4 Rb at 3.28 to 3.48 Å", "Cl2, Cl4 and Cl6": "1 Sb at 2.39 to 2.40 Å and 4 Rb at 3.50 to 3.72 Å"}, "lowest_mixture_of_other_formulas": [{"formula": "RbSbCl6", "space_group": "C2/c", "share_of_atoms": 0.444, "formation_energy_eV_per_atom": -1.281, "structure_is_from": "the Materials Project"}, {"formula": "RbNiCl3", "space_group": "P6_3/mmc", "share_of_atoms": 0.278, "formation_energy_eV_per_atom": -1.567, "structure_is_from": "the Materials Project"}, {"formula": "RbCl", "space_group": "Pm-3m", "share_of_atoms": 0.167, "formation_energy_eV_per_atom": -2.226, "structure_is_from": "the Materials Project"}, {"formula": "RbCl3", "space_group": "Pnma", "share_of_atoms": 0.111, "formation_energy_eV_per_atom": -1.216, "structure_is_by_analogy": true}], "energy_above_that_mixture_meV_per_atom": 13}, "notes_on_the_results": {"notes": ["DFT reaches this structure both by itself and after a learned potential has taken the relaxation's first steps. No distortion of lower symmetry was looked for, except any that an order of spins or orbitals brings, so the crystal may be unstable against one.", "The crystal's relaxation began in space group P4/mmm with 18 atoms in the primitive cell, and didn't keep that symmetry.", "The RbCl in the mixture lies 5 meV per atom below its usual form, which is in space group Fm-3m (COD 9009736).", "Another structure of this formula, one built by analogy with a form of Rb₄RhSbCl₁₂, in space group P4/mmm, lies 2 meV per atom above the crystal, which counts as a tie, and has nearly the same volume.", "The magnetic order is undecided, since the lowest states are too close to rank with confidence.", "The starting structure's symmetry leaves electrons in a partly filled degenerate level, so strains that split it were tried too, and led to this state.", "Occupations of the d shells' natural orbitals, out of 1 for each spin, with U = 2.4 eV on Ni: Ni, majority 1.00 × 3, 0.99, 0.78 and minority 1.00 × 3, 0.33, 0.24.", "The electrons with a U may settle in several states, and this is the lowest that a search found in this cell. The orbitals with a U have less symmetry than the starting structure, and the atoms were free to follow.", "Whether the band gap is direct is left open, since the calculated cell is nearly 4 copies of a smaller one, whose bands it folds together.", "Spin–orbit coupling changes the gap by at most a third, and on average narrows the direct gaps by under a third of the least one, so the bands are taken not to be inverted by it."]}, "run_times": {"relaxation_and_ground_state": ["The learned potential PET-OMat, first guess at the structure, which DFT may not use (18 atoms): 8 s on 4 vCPUs (AMD EPYC).", "r²SCAN+U+rVV10 single point, 13 runs (18 atoms): from 15 s (64 k-points, light settings) to 82 s (36 k-points, spin-polarised) on 4 vCPUs (Intel Xeon), summing to 8.6 min.", "r²SCAN+U+rVV10 single point, 35 runs (spin-polarised): from 7 s (18 atoms, 64 k-points, light settings) to 73 s (72 atoms, 16 k-points, light settings) on 16 vCPUs, summing to 15 min.", "r²SCAN+U+rVV10 search for the lowest filling of the orbitals, 4 runs (18 atoms, spin-polarised, light settings): from 44 s (8 k-points) to 7.5 min (4 k-points) on 4 vCPUs (Intel Xeon), summing to 10 min.", "r²SCAN+U+rVV10 relaxation, 5 runs (spin-polarised): from 14 s (18 atoms, 36 k-points, 2 steps) to 79 s (36 atoms, 75 k-points, 7 steps) on 16 vCPUs, summing to 3.3 min.", "r²SCAN+U+rVV10 single point with band energies, 3 runs (18 atoms, spin-polarised): from 26 s (108 k-points, bands at 13 k-points) to 38 s (108 k-points, bands at 56 k-points) on 16 vCPUs (Intel Xeon), summing to 90 s.", "r²SCAN+U+rVV10+SOC single point with band energies, 2 runs (18 atoms, 32 k-points): 42 s (with a search for the band edges over many further k-points) and 47 s (bands at 16 k-points) on 16 vCPUs (Intel Xeon).", "Together these used 6.9 vCPU-hours."]}}